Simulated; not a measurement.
{"formula": "Ta2Ni3B2", "space_group": "Cmmm", "property": "orbital make-up of the electronic states", "method": {"name": "r²SCAN, with Löwdin's projections of the states", "program": "our DFT code", "known_error": "In our tests on 61 crystals, our DFT code and VASP agreed within 0.05 eV on a centre and 1 point on a share nine times in ten, but another choice of orbitals often changes a share by 10 to 60% of itself, and typically moves a centre by 0.1 eV, or by 0.3 for an early metal's d and 0.7 for a metal's p."}, "notes": ["Our DFT code projects the states on free atoms' orbitals, made orthogonal by Löwdin's method, and our own script averages over energy, so counts and shares are approximate.", "A shell's centre is the mean energy of the middle 80% of its filled states, over all its element's atoms, and its marks are the means around their 10% and 90% points. Its count includes its share of the bonds, so a formally empty shell has one too.", "Energies are from the Fermi level, and states are counted down to −12 eV, or −17 for Ta 5d and B 2p. A shell may have gaps between its marks, so its centre is a mean and needn't be a level. Weight in a distant band can pull a mark far out, and the centre too.", "Densities of states are of both spins, and are converged to about 5%, except beside narrow peaks and in dips. Those at the Fermi level are averaged over about 0.1 eV, so beside a steep edge they take in its tail.", "The rest of the states lies in shells that aren't named, such as most elements' outer s, or in no orbital, as between the atoms. Most metals' empty p shells aren't projected on, so their neighbours' counts and shares take in part of that weight.", "These states are calculated without spin–orbit coupling, which would split Ta 5d."], "values": {"filled_shells": {"Ta 5d": {"electrons_per_atom": 4.0, "centre_eV": -3.76, "lower_mark_eV": -7.7, "upper_mark_eV": -1.0}, "Ni 3d": {"electrons_per_atom": 8.8, "centre_eV": -2.03, "lower_mark_eV": -3.7, "upper_mark_eV": -0.5}, "B 2p": {"electrons_per_atom": 2.6, "centre_eV": -5.26, "lower_mark_eV": -9.5, "upper_mark_eV": -2.1}}, "states_at_the_fermi_level_per_eV_per_atom": 0.43, "mean_states_per_eV_per_atom_in_ranges_from_the_fermi_level": {"−1.5 to 0 eV": 1.09, "−0.3 to 0 eV": 0.53, "0 to 0.3 eV": 0.49, "0 to 1.5 eV": 0.47}, "shares_at_the_fermi_level_percent": {"Ni 3d": 54, "Ta 5d": 32, "B 2p": 5, "the rest": 10}, "states_at_the_fermi_level_per_eV_per_atom_of_its_element": {"Ta 5d": 0.48, "Ni 3d": 0.54, "B 2p": 0.069}}, "structure": {"cell": {"a": 3.033, "b": 15.52, "c": 3.264}, "sites": [["Ta", "4i", 0, 0.1664, 0], ["Ni", "2a", 0, 0, 0], ["Ni", "4j", 0, 0.4235, 0.5], ["B", "4j", 0, 0.2802, 0.5]], "relaxed_in": "r²SCAN", "starting_structure": "a calculated one from the Alexandria database"}, "ground_state": {"method": "r²SCAN", "program": "our DFT code", "energy_above_hull_meV_per_atom": 111, "magnetic_order": "none"}, "notes_on_the_results": {"notes": ["Within 1.5 eV of the Fermi level the density of states, per eV and atom and averaged over about 0.1 eV, is highest (1.58) at −0.65 eV. Within 1.5 eV of the Fermi level it is lowest (0.41) at +0.45 eV."]}, "run_times": {"this_property": ["Our DFT code, r²SCAN single point with density of states (7 atoms, 1,584 k-points, 9,680-point k-mesh for the density of states): 31 s on 16 vCPUs (AMD EPYC)."]}}